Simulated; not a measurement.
{"formula": "Ba3SbO6", "space_group": "P2_1/c", "property": "Bader charges", "method": {"name": "r²SCAN, with Bader's analysis of the density", "program": "our DFT code", "known_error": "In our tests on over 100 crystals, our DFT code's and VASP's mean charges of an element differed by 0.01 e in the median, and by about 0.3 e at most, in perchlorates, where our DFT code's match a calculation with all the electrons."}, "notes": ["Sites are numbered by element in the order of the structure's list, and are given only where an element's atoms differ by 0.05 e or more.", "A Bader charge is not an oxidation state: in a salt it's usually smaller, and in an alloy it also counts how the atoms share the space.", "Our own script averages the atoms' charges, and gives any maximum of the density on a bond between two like atoms of a non-metal or metalloid to those atoms.", "Electrons between the atoms, as in an electride, count as an atom's unless the density has a maximum there.", "The values leave out spin–orbit coupling.", "The remaining notes are on the crystal's structure and ground state.", "Without a U, r²SCAN can turn an insulating oxide or halide with moments into a metal.", "r²SCAN can give a metal moments that are too large, or that the real one lacks, and can choose the wrong order."], "caution": "The crystal's structure or ground state is in some doubt; see the notes after the results.", "structure": {"cell": {"a": 6.218, "b": 6.374, "c": 10.77, "beta": 124.87}, "sites": [["Ba", "2a", 0, 0, 0], ["Ba", "4e", 0.2614, 0.0395, 0.7475], ["Sb", "2d", 0.5, 0, 0.5], ["O", "4e", 0.1936, 0.0416, 0.2863], ["O", "4e", 0.2851, 0.6802, 0.0405], ["O", "4e", 0.3858, 0.2481, 0.0593]], "relaxed_in": "r²SCAN", "starting_structure": "a calculated one from the Alexandria database"}, "values": {"mean_charges_e": {"Ba": 1.58, "Sb": 3.03, "O": -1.3}, "charges_of_unlike_sites_e": {"O1": -1.28, "O2": -1.34, "O3": -1.27}, "mean_basin_volumes_Å3": {"Ba": 24.1, "Sb": 9.0, "O": 15.7}}, "ground_state": {"method": "r²SCAN", "program": "our DFT code", "energy_above_hull_meV_per_atom": 72, "magnetic_order": "ferromagnetic", "kind_of_order_is_decided_in_this_method": false}, "notes_on_the_results": {"notes": ["The remaining notes are on the crystal's structure and ground state.", "The magnetic order is undecided, since the lowest states are too close to rank with confidence."]}, "run_times": {"this_property": ["Our DFT code, r²SCAN single point with Bader charges (20 atoms, 240 k-points, spin-polarised): 53 s on 16 vCPUs (AMD EPYC)."]}}